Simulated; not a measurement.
{"formula": "Zr2Sn3", "space_group": "C2/m", "property": "relaxed structure and formation energy", "method": {"name": "r²SCAN", "program": "dft", "known_error": "On alloys and other crystals with few anions or none in our tests, it missed measured formation enthalpies by 0.05 eV per atom and volumes by 1.5% on average. Its competing phases and elements may have used any of our builds. Put on one zero, their energies agreed within 0.13 meV per atom in nine of ten, but about one magnetic run in fifty ended in another state."}, "notes": ["A learned potential took the relaxation's first steps, and DFT finished it. No distortion of lower symmetry was looked for, except any that an order of spins or orbitals brings, so the crystal may be unstable against one.", "The values with spin–orbit coupling rest on a further run, with no atom moved. All the others leave it out.", "The hull is built from a list of measured and predicted phases of these elements, in the same method. Most of those were relaxed by a learned potential and then loosely by DFT, which in a few left the potential's cell as it was.", "In our tests the cohesive energies of 22 transition metals missed by 0.4 eV per atom on average, and a compound carries its elements' errors in proportion.", "The states at the Fermi level are averaged over about 0.1 eV.", "A label such as Sn1 counts that element's sites, in the structure's order.", "The formation energy is relative to ω-Zr (lower in r²SCAN than its usual form) and grey Sn.", "r²SCAN puts grey tin, the reference for Sn, about 0.1 eV per atom too far below white tin, the metal (against the real difference in Mehl et al., arXiv:2010.07168). So a metal's formation energy can be about 0.1 eV too high for each Sn atom, as our fit to measured intermetallics also finds, with a wide scatter. That changes its energy above the hull only where elemental Sn is a competing phase."], "structure": {"cell": {"a": 10.481, "b": 4.164, "c": 7.056, "beta": 131.51}, "sites": [["Zr", "4i", 0.4238, 0, 0.6486], ["Sn", "2a", 0, 0, 0], ["Sn", "4i", 0.1859, 0, 0.7564]], "relaxed_in": "r²SCAN", "before_relaxation": {"source": "a calculated one from the Alexandria database", "space_group": "C2/m", "cell": {"a": 10.551, "b": 4.161, "c": 7.1, "beta": 131.63}, "sites": [["Zr", "4i", 0.4238, 0, 0.6483], ["Sn", "2a", 0, 0, 0], ["Sn", "4i", 0.1866, 0, 0.7582]]}}, "values": {"formation_energy_eV_per_atom": -0.4, "energy_above_hull_meV_per_atom": 99, "cohesive_energy_eV_per_atom": 4.63, "band_gap_eV": 0.0, "states_at_fermi_level_per_eV_per_atom": 0.38, "unenhanced_sommerfeld_coefficient_mJ_per_K2_per_mol_of_atoms": 0.89, "density_g_per_cm3": 7.76, "volume_Å3_per_atom": 23.06, "magnetic_order": "none", "formation_energy_with_spin_orbit_eV_per_atom": -0.4, "band_gap_with_spin_orbit_eV": 0.0, "states_at_fermi_level_with_spin_orbit_per_eV_per_atom": 0.38, "dimensions_of_bonding": 3, "is_polar": false, "nearest_neighbours_Å": {"Zr–Sn": 2.91}, "neighbours": {"Zr": "8 Sn at 2.91 to 3.41 Å and 3 Zr (1 at 3.38 and 2 at 3.45 Å)", "Sn1": "4 Zr at 2.91 Å and 6 Sn (4 at 3.26 and 2 at 3.34 Å)", "Sn2": "6 Zr at 3.05 to 3.41 Å and 6 Sn at 3.10 to 3.44 Å [cuboctahedron]"}, "lowest_mixture_of_other_formulas": [{"formula": "ZrSn2", "space_group": "Fddd", "share_of_atoms": 0.7, "formation_energy_eV_per_atom": -0.434, "structure_is_from": "the Materials Project"}, {"formula": "Zr5Sn4", "space_group": "P6_3/mcm", "share_of_atoms": 0.3, "formation_energy_eV_per_atom": -0.65, "structure_is_from": "the Materials Project"}], "energy_above_that_mixture_meV_per_atom": 99}, "notes_on_the_results": {"notes": ["Another structure of this formula, one built by analogy with a form of Ti₂Sn₃, in space group Cmce, lies 43 meV per atom below the crystal. That structure has a formation energy of −0.443 eV per atom and 24.1 Å³ per atom, and is listed with 20 atoms in its primitive cell. On its own mesh of k-points, that structure's gap is zero in r²SCAN.", "No lower state came from starting with parallel spins."]}, "run_times": {"relaxation_and_ground_state": ["The learned potential PET-MAD, first guess at the structure, which DFT may not use (5 atoms): 13 s on 4 vCPUs (AMD EPYC).", "r²SCAN single point, 5 runs (5 atoms): from 9 s (288 k-points, light settings) to 22 s (768 k-points) on 4 vCPUs (Intel Xeon), summing to 74 s.", "r²SCAN relaxation, 2 runs (5 atoms): 9 s (768 k-points, 4 steps) and 12 s (360 k-points, 6 steps) on 16 vCPUs (Intel Xeon).", "r²SCAN single point with band energies (5 atoms, 400 k-points, bands at 505 k-points): 15 s on 16 vCPUs (Intel Xeon).", "r²SCAN single point with density of states (5 atoms, 196 k-points, 1,568-point k-mesh for the density of states): 6 s on 16 vCPUs (Intel Xeon).", "r²SCAN+SOC single point with density of states (5 atoms, 196 k-points, 1,568-point k-mesh for the density of states): 43 s on 16 vCPUs (Intel Xeon).", "Together these used 28 vCPU-minutes."]}}